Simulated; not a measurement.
{"formula": "SrGa2Si2O8", "space_group": "C2/c", "property": "point defect", "of": {"defect": "Al on Si's site", "site": ["Si", "8f", 0.1444, 0.4215, 0.9021]}, "method": {"name": "r²SCAN supercell at one k-point, searched from several starting structures in PBEsol, relaxed in VASP, given its energies by single points in our DFT code, corrected for its size, and set against HSE06's band edges", "program": "VASP 6.6.1 for the supercells' structures, with our DFT code for their energies, our DFT code for the band edges and the permittivity, and pydefect 0.10.1 for the correction", "known_error": "Twenty-four acceptors' levels were 0.26 eV from measured ones on average, and mostly too deep; formation energies were 0.5 eV off for Schottky and Frenkel pairs, nearly all in halides, and a like calculation of neutral oxygen vacancies was 0.8 eV off. All those tests but the oxygen vacancies' had VASP's energies for the supercells, and not our DFT code's. The cells weren't relaxed again in our DFT code, which would usually change the energies only slightly. A capture's relaxation and emission peak are more sensitive to that."}, "notes": ["The remaining notes are on the crystal's structure and ground state.", "A real form can lie above another if it is made at high pressure or temperature. DFT can also misrank two forms, as r²SCAN puts rutile above anatase, and hcp Co above bcc.", "The gap in r²SCAN is typically 20 to 30% too narrow, by our tests."], "caution": "Some of these results are doubtful; see the notes after them.", "structure": {"cell": {"a": 13.253, "b": 13.169, "c": 8.504, "beta": 99.93}, "sites": [["Sr", "8f", 0.1842, 0.2463, 0.1993], ["Ga", "8f", 0.0799, 0.3735, 0.5242], ["Ga", "8f", 0.1301, 0.0713, 0.8804], ["Si", "8f", 0.0792, 0.1396, 0.508], ["Si", "8f", 0.1444, 0.4215, 0.9021], ["O", "8f", 0.0439, 0.1339, 0.9973], ["O", "8f", 0.059, 0.3743, 0.9977], ["O", "8f", 0.1076, 0.2503, 0.4405], ["O", "8f", 0.1189, 0.0647, 0.3795], ["O", "8f", 0.1356, 0.4568, 0.392], ["O", "8f", 0.1414, 0.1267, 0.6884], ["O", "8f", 0.1474, 0.3712, 0.729], ["O", "8f", 0.2503, 0.3751, 0.0061]], "relaxed_in": "r²SCAN", "starting_structure": "a measured one from the Crystallography Open Database"}, "values": {"host_band_gap_eV": 5.86, "stable_charges": [1, 0, -1], "transition_levels": [{"charges": "+1/0", "above_valence_band_eV": null, "below_conduction_band_eV": null}, {"charges": "0/-1", "above_valence_band_eV": 1.24, "below_conduction_band_eV": 4.62}], "formation_energy_with_fermi_level_at_valence_band_top_eV": {"+1": null, "0": 2.88, "-1": 4.11}, "formation_energy_with_fermi_level_in_mid_gap_eV": 1.18, "growth_for_these_energies": {"favours_the_defect": "most", "chemical_potentials_from_elements_at_0_K_eV": {"Al": -6.79, "Si": -6.95}, "in_equilibrium_with": ["O₂ gas at 1000 K and 1 bar", "solid Ga₂O₃ from the Materials Project", "solid SrSiO₃ from the Materials Project", "solid SrAl₂Si₂O₈ from the Materials Project"]}, "unpaired_electrons": {"+1": null, "0": 1, "-1": 0}, "capture_of_a_carrier": {"charge_before": 0, "captures": "electron", "zero_phonon_line_eV": 4.62, "relaxation_energy_eV": 0.9, "mean_phonon_energy_meV": 60, "huang_rhys_factor": 14.9, "classical_barrier_to_nonradiative_capture_eV": 3.87, "emission_peak_if_radiative_eV": 3.73, "emission_width_at_300_K_eV": 0.6}}, "ground_state": {"method": "r²SCAN", "program": "our DFT code", "energy_above_hull_meV_per_atom": 19, "magnetic_order": "none"}, "notes_on_the_results": {"notes": ["Charges from +1 to −1 were calculated, in a supercell of 104 atoms whose images lie 11.8 Å apart. There, at one mean-value k-point, away from Γ, VASP relaxed 13 defect structures with PBEsol, and then, with r²SCAN, the best at each charge that the defect held. A relaxation stops, often at its first step in the second functional, once it is predicted to gain under 4 meV more in the first or 8 meV in the second, and that gain is counted. One that runs out of steps may have up to 50 meV left. The size correction (after Kumagai and Oba) uses a static permittivity of 5.7 to 10.9 by axis. Of two sites it is on the one that is lowest at a charge of −1, by 0.16 eV in PBEsol. Its other charges were started only there, and on another site its levels may differ.", "Aligned by the mean electrostatic potential, HSE06's valence-band top lies 0.83 eV below r²SCAN's, and its conduction-band bottom 0.37 eV above r²SCAN's, whose gap is 4.66 eV with the supercell's settings. Unless it is said below, a deep level stays put while those edges move, so its depth changes by that edge's shift.", "The formation energies and levels are from single points in our DFT code with r²SCAN, at the same k-point, on the structures that VASP relaxed: the perfect cell's and the defect's at charges of +1, 0 and −1. The elements' energies are our DFT code's too, as the chemical potentials are. The structures, the spins, the orbitals that decide which states count and the relaxation that follows a capture are VASP's. So are r²SCAN's own gap and band edges above, and the energy by which the perfect crystal traps a carrier, which therefore compares only roughly with the energies here.", "At a charge of −1, it has 4 O at 1.74 to 1.76 Å, where Si had 4 O at 1.61 to 1.64 Å. At a charge of 0, with one unpaired electron and 61% of the atoms' spin on two O, it has 4 O at 1.72 to 1.78 Å, where Si had 4 O at 1.61 to 1.64 Å. At a charge of +1, it has 4 O at 1.69 to 1.82 Å, where Si had 4 O at 1.61 to 1.64 Å, and lies 0.3 Å off the site, and one O atom has moved 1.4 Å off its site, and two O have formed a bond of 1.57 Å.", "At a charge of 0 the defect can capture an electron from the conduction-band bottom, which frees 4.62 eV. The atoms then move, by 3.1 amu^½ Å in mass-weighted distance, and give 0.90 eV to phonons, so the emission peaks at 3.73 eV. Of that relaxation, 0.41 eV is the correction for the cell's size, mostly for the ions' polarisation beyond it. The motion and its forces are only those within the cell. By the forces that set off that motion, the phonons' mean energy is 60 meV, and so the Huang–Rhys factor is 15. That makes the band 0.55 eV wide at half its height in the cold, and 0.60 eV at 300 K. The two states' parabolas cross 3.9 eV up, which is the classical barrier to capture without light. Any error in HSE06's gap passes into these energies. Stiff modes rule the phonons' mean energy, so the Huang–Rhys factor is a lower bound. The electron is taken from its band's edge, though by this method it first traps itself in this crystal, by 0.67 eV, which would lower the zero-phonon line by as much. In our tests in GaN, this method's emission peaks were 0.15 to 0.9 eV too low.", "O₂ is taken as no richer than at 1000 K and 1 bar, and all else is at 0 K. With the Fermi level less than 1.75 eV below the conduction-band bottom its energy is below zero, so it would form until it had pushed the Fermi level back.", "The level (+1/0) lies inside r²SCAN's own valence band, and would leave the gap if it moved with that edge to HSE06's. By this method, the last hole at a charge of +1 is bound hardly more deeply, if at all, than one that traps itself in the perfect crystal, which gains 1.06 eV with its self-interaction avoided. So it may belong or pass to the host, and that charge may not be stable. This Al has no valence electron left to give once the defect's charge is −1, so at +1 the further holes are on the host's atoms. Only the nearest neighbours are listed, so longer bonds may be left out. HSE06 often makes so wide a gap too narrow, by a few tenths of an eV or, in the widest, by over 2 eV, so levels may lie further from one edge or both than is given, and one just inside the true gap may be missed. The edges' error also passes into the formation energies of charged states, and of those with a shallow or localised carrier.", "With two or more holes, this defect may have a lower structure than the search found, since two O atoms can then bond, and not every pair was tried. So the values that this is likeliest to change aren't given, and the others are for the structures that were found.", "The remaining notes are on the crystal's structure and ground state.", "The crystal lies 19 meV per atom above another structure of this formula, one from the Materials Project in space group P2_1/c."]}, "run_times": {"this_property": ["Our DFT code, r²SCAN single point (52 atoms, 18 k-points): 10 s on 16 vCPUs (AMD EPYC).", "Our DFT code, HSE06 single point (52 atoms, 8 k-points): 2.1 min on 32 vCPUs (AMD EPYC).", "Our DFT code, r²SCAN single point with band energies (52 atoms, 36 k-points, bands at 4 k-points): 16 s on 16 vCPUs (AMD EPYC).", "Our DFT code, r²SCAN DFPT Γ-point phonons, permittivity and Born charges with their ground state (52 atoms, 18 k-points, further k-points of its own for the field's response): 3.8 min on 16 vCPUs (AMD EPYC).", "pydefect, finite-size charge corrections, 14 runs: 2 to 4 s each on 4 vCPUs (AMD EPYC), summing to 40 s.", "Our DFT code, r²SCAN single point, 4 runs (104 atoms, 1 k-point): from 46 s (charged cell) to 1.7 min on 4 vCPUs (Intel Xeon), summing to 4.9 min.", "Its runs, timed or not, include those on the perfect crystal, and any on an element, but not those behind its hull of competing phases."]}}